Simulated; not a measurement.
{"formula": "BaSrNbWO6", "space_group": "F-43m", "property": "Bader charges", "method": {"name": "r²SCAN+U (U = 3 eV on W), with Bader's analysis of the density", "program": "our DFT code", "known_error": "In our tests on over 100 crystals, our DFT code's and VASP's mean charges of an element differed by 0.01 e in the median, and by about 0.3 e at most, in perchlorates, where our DFT code's match a calculation with all the electrons."}, "notes": ["A Bader charge is not an oxidation state: in a salt it's usually smaller, and in an alloy it also counts how the atoms share the space.", "Our own script averages the atoms' charges, and gives any maximum of the density on a bond between two like atoms of a non-metal or metalloid to those atoms.", "The values leave out spin–orbit coupling.", "The remaining notes are on the crystal's structure and ground state.", "The gap in r²SCAN+U may be too narrow, but a U on Mo or W can also open a gap in a crystal that is really a metal.", "The magnetic orders were compared without spin–orbit coupling, which is strong on W, and can change which is lowest.", "r²SCAN+U can choose the wrong magnetic order, or give one to a crystal that really has none."], "caution": "The crystal's structure or ground state is in some doubt; see the notes after the results.", "values": {"mean_charges_e": {"Ba": 1.57, "Sr": 1.65, "Nb": 2.76, "W": 2.15, "O": -1.36}, "mean_basin_volumes_Å3": {"Ba": 21.1, "Sr": 16.9, "Nb": 8.9, "W": 12.0, "O": 12.8}}, "structure": {"cell": {"a": 8.157}, "sites": [["Ba", "4a", 0, 0, 0], ["Sr", "4b", 0.5, 0.5, 0.5], ["Nb", "4c", 0.25, 0.25, 0.25], ["W", "4d", 0.75, 0.75, 0.75], ["O", "24g", 0.0058, 0.25, 0.25]], "relaxed_in": "r²SCAN+U (U = 3 eV on W)", "starting_structure": "a calculated one from the Materials Project"}, "ground_state": {"method": "r²SCAN+U", "program": "our DFT code", "energy_above_hull_meV_per_atom": 55, "magnetic_order": "antiferromagnetic"}, "notes_on_the_results": {"notes": ["The remaining notes are on the crystal's structure and ground state.", "The lowest calculated mixture of competing phases rests on the fitted energy of W, with which that metal's compounds are usually off by 0.1 eV for each of its atoms, and seldom by over 0.3. Alloys and other metal-rich compounds of W are left out in r²SCAN+U, and one of them might lower the mixture."]}, "run_times": {"this_property": ["Our DFT code, r²SCAN+U single point with Bader charges (20 atoms, 150 k-points, spin-polarised): 41 s on 16 vCPUs (AMD EPYC)."]}}